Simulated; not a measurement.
{"fragment": "SiN(C(CH3)(NCH3))(CH3)", "formula": "SiC4H9N2", "face": "NiSi(010)", "about": "Part of a network of reactions for the thermal atomic layer deposition of NiSi on itself. The slab was cut from the crystal at rev-vdW-DF2's lattice (a = 5.156, b = 3.364, c = 5.600 Å), and is 6.7 Å thick, with its lowest 40% of atoms held and Ni and Si outermost. In rev-vdW-DF2 its surface energy is 16% above that of the lowest face that was tried, (111), at chemical potentials midway between those of the film's equilibria with its two neighbouring solids. In rev-vdW-DF2's tests of this slab with Cl, CO and an adatom, a finer k-mesh than the energies' moved an energy of adsorption by up to 0.01 eV (0.9%), a wider cell (where the site was the same) by 0.05 eV (3.9%), and more held layers by 0.03 eV (2.3%), where the percentages are of those energies' mean size. Large adsorbates in the wide cell also shift the top atoms sideways, by up to 0.5 Å, which those tests don't cover. ", "method": "Plane-wave PAW DFT. rev-vdW-DF2 made the structures and vibrations, from starts that learned potentials proposed, and r²SCAN+rVV10, optB88-vdW and RPBE are single points on those structures. optB88-vdW is close kin to rev-vdW-DF2, so their agreement shows little, and RPBE has no dispersion, so it binds large fragments too weakly. A star marks what is adsorbed. Each fragment is alone in its cell on a clean face, where a film that grows is crowded and rough. Energies are electronic, with no zero-point energy unless they say so. The slab is Ni40Si40, with its lowest 32 atoms held, in a cell of 1.16 nm² by 25 Å, with a dipole correction. Its k-mesh is 2×2 shifted for structures and 3×3 shifted for energies, which are extrapolated from a Gaussian smearing of 0.2 eV. Each energy had a search for lower electronic states. rev-vdW-DF2's also tested for a magnet, and the other methods have spin only where it found one. Free molecules and solids were relaxed in rev-vdW-DF2 too, in cells and meshes of their own, and each method has one cutoff for them and the slab. Atoms count as bonded within 1.22 times the sum of their covalent radii plus 0.1 Å, and hollows of different stacking aren't told apart. Wavenumbers are with the slab held still, so by the reduced mass the stretch of a bond to one of its atoms is too low, by up to about half where that atom is much the lighter.", "search": "The learned potential PET-MAD relaxed 112 starts, which were made by docking it at random sites. It then tried 96 changes to the lowest. Another learned potential relaxed 144 more starts. DFT relaxed 5 of the proposed structures.", "known_errors": ["Against 9 binding energies of H, O and small molecules on Ru, Rh and Ir, derived from measurements, the mean absolute error was 0.33 eV (29% of the mean size) in rev-vdW-DF2, 0.49 (43%) in r²SCAN+rVV10, 0.33 (29%) in optB88-vdW and 0.29 (25%) in RPBE. In rev-vdW-DF2, all of them were too strong. RPBE's error is mostly that of NH₃ and two alkanes, which it binds too weakly or not at all. In rev-vdW-DF2, 7 differences between them of over 0.2 eV (0.61 on average) were 25% off, and 100% had the right sign. So rev-vdW-DF2 missed our pass mark (0.2 eV and 25%, with differences under 50% off and 85% right in sign). Trends between faces are barely tested. No measured case had a halogen, a precursor or a large ligand, or was on Mo or a compound.", "A random 75 early fragments were searched again, about three times as hard and from another seed. In rev-vdW-DF2 that found a state over 0.1 eV lower (3% of a mean formation energy) in 6 of them, by at most 0.8 eV. The larger ones among them had had about 50 to 65 starts on PET-MAD, where later ones have 112."], "first_starts_that_became_something_else_on_PET-MAD": {"[CH3][N]1[Si]2[N]([CH3])[C]12[CH3]*": 11, "Me-amd* + Si*": 6, "cyclo[C(CH3)(NCH3)N(CH3)Si]*": 3, "CH3CNCH3* + SiNCH3*": 1, "others": 1}, "formation_energy_eV": {"reaction": "4 CH4(g) + 2 NH3(g) + SiH4(g) → SiN(C(CH3)(NCH3))(CH3)* + 8.5 H2(g)", "rev-vdW-DF2": 2.14, "r²SCAN+rVV10": 2.48, "optB88-vdW": 2.18, "RPBE": 4.23, "range": "2.09 eV, 76% of their mean size (0.34 eV without RPBE)", "signs": "agree"}, "in_rev-vdW-DF2": {"bonded": "N to 1 Si; Si to 2 Ni and 4 Si", "bonds_to_the_slab_Å": {"N5–Si(s)": [1.88], "Si16–Ni(s)": [2.2, 2.62], "Si16–Si(s)": [2.35, 2.55, 2.84, 2.91]}, "own_bonds_Å": {"C1–N5": 1.47, "N5–C6": 1.35, "C6–C7": 1.5, "C6–N11": 1.34, "N11–C12": 1.47, "N11–Si16": 1.83}, "bader_charge_e": -0.06, "bader_charges_e": {"C1": 0.3, "N5": -1.36, "C6": 1.02, "C7": 0.02, "N11": -1.4, "C12": 0.33, "Si16": 0.8}, "work_function_eV": {"clean": 5.01, "with_it": 3.27}, "d_band_centre_of_the_bonded_atoms_when_clean_eV": -1.77, "largest_move_of_a_slab_atom_Å": 0.24, "poses_and_their_eV_above_it_on_the_structures_mesh": [["N to 1 Si; Si to 2 Ni and 4 Si", 0.0], ["N to 1 Si; C to 1 Si; Si to 1 Ni and 2 Si", 0.1], ["N to 1 Si; C to 1 Si; N to 1 Ni; Si to 4 Ni and 2 Si", 0.11], ["N to 1 Si; Si to 2 Ni and 3 Si", 0.33]], "structure_Å": "C1 0.00 0.00 2.46; H2 -0.23 -0.66 1.60; H3 1.02 -0.24 2.80; H4 -0.73 -0.24 3.24; N5 -0.12 1.40 2.01; C6 -0.18 2.33 2.98; C7 0.02 1.91 4.42; H8 -0.91 1.50 4.83; H9 0.32 2.76 5.04; H10 0.79 1.14 4.49; N11 -0.41 3.63 2.72; C12 -0.56 4.61 3.79; H13 -0.92 5.55 3.34; H14 0.39 4.83 4.29; H15 -1.31 4.29 4.53; Si16 -0.45 4.29 1.01; Si(s) -0.57 1.57 0.19; Si(s) -1.27 4.88 -1.72; Si(s) 1.69 4.21 0.06; Si(s) -0.27 6.67 0.11; Ni(s) -2.43 5.70 0.03; Ni(s) -1.98 3.25 -0.18"}, "run_times": ["a search for a fragment's poses with the learned potential PET-MAD (96 atoms): 856 s on 16 vCPUs (Intel Xeon).", "relaxations with a learned potential, and not DFT (96 atoms): 27 s on one shared H100.", "rev-vdW-DF2 relaxation of a slab, 6 runs (80 to 96 atoms): 40 to 631 s each on 16 vCPUs (AMD EPYC, Intel Xeon).", "rev-vdW-DF2 single point on a slab, with a search for lower electronic states, 4 runs (80 to 96 atoms): 38 to 545 s each on 16 vCPUs (AMD EPYC, Intel Xeon).", "r²SCAN+rVV10 single point on a slab, with a search for lower electronic states, 2 runs (80 to 96 atoms): 285 to 477 s each on 16 vCPUs (Intel Xeon).", "optB88-vdW single point on a slab, with a search for lower electronic states, 2 runs (80 to 96 atoms): 35 to 75 s each on 16 vCPUs (AMD EPYC).", "RPBE single point on a slab, with a search for lower electronic states, 2 runs (80 to 96 atoms): 28 to 50 s each on 16 vCPUs (AMD EPYC).", "rev-vdW-DF2 force constants of an adsorbate by finite differences in the DFT code, 3 runs (96 atoms): 492 to 842 s each on 16 vCPUs (AMD EPYC, Intel Xeon)."]}